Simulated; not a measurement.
{"formula": "NbNi4", "space_group": "Imma", "property": "orbital make-up of the electronic states", "method": {"name": "r²SCAN, with Löwdin's projections of the states", "program": "our DFT code", "known_error": "In our tests on 61 crystals, our DFT code and VASP agreed within 0.05 eV on a centre and 1 point on a share nine times in ten, but another choice of orbitals often changes a share by 10 to 60% of itself, and typically moves a centre by 0.1 eV, or by 0.3 for an early metal's d and 0.7 for a metal's p."}, "notes": ["Our DFT code projects the states on free atoms' orbitals, made orthogonal by Löwdin's method, and our own script averages over energy, so counts and shares are approximate.", "A shell's centre is the mean energy of the middle 80% of its filled states, over all its element's atoms, and its marks are the means around their 10% and 90% points. Its count includes its share of the bonds, so a formally empty shell has one too.", "Energies are from the Fermi level, and states are counted down to −12 eV, or −17 for Nb 4d. A shell may have gaps between its marks, so its centre is a mean and needn't be a level. Weight in a distant band can pull a mark far out, and the centre too.", "Densities of states are of both spins, and are converged to about 5%, except beside narrow peaks and in dips. Those at the Fermi level are averaged over about 0.1 eV, so beside a steep edge they take in its tail.", "The rest of the states lies in shells that aren't named, such as most elements' outer s, or in no orbital, as between the atoms. Most metals' empty p shells aren't projected on, so their neighbours' counts and shares take in part of that weight."], "values": {"filled_shells": {"Nb 4d": {"electrons_per_atom": 4.4, "centre_eV": -3.45, "lower_mark_eV": -5.3, "upper_mark_eV": -1.2}, "Ni 3d": {"electrons_per_atom": 8.8, "centre_eV": -2.27, "lower_mark_eV": -4.1, "upper_mark_eV": -0.8}}, "states_at_the_fermi_level_per_eV_per_atom": 0.39, "mean_states_per_eV_per_atom_in_ranges_from_the_fermi_level": {"−1.5 to 0 eV": 1.5, "−0.3 to 0 eV": 0.65, "0 to 0.3 eV": 0.45, "0 to 1.5 eV": 0.83}, "shares_at_the_fermi_level_percent": {"Ni 3d": 65, "Nb 4d": 20, "the rest": 15}, "states_at_the_fermi_level_per_eV_per_atom_of_its_element": {"Nb 4d": 0.39, "Ni 3d": 0.32}}, "structure": {"cell": {"a": 3.792, "b": 5.061, "c": 12.279}, "sites": [["Nb", "4e", 0, 0.25, 0.3877], ["Ni", "4a", 0, 0, 0], ["Ni", "4e", 0, 0.25, 0.603], ["Ni", "8h", 0, 0.0171, 0.8055]], "relaxed_in": "r²SCAN", "starting_structure": "a calculated one from the Alexandria database"}, "ground_state": {"method": "r²SCAN", "program": "our DFT code", "energy_above_hull_meV_per_atom": 58, "magnetic_order": "none"}, "notes_on_the_results": {"notes": ["Within 1.5 eV of the Fermi level the density of states, per eV and atom and averaged over about 0.1 eV, is highest (2.46) at the lower end of that range. Within 1.5 eV of the Fermi level it is lowest (0.36) at +0.05 eV."]}, "run_times": {"this_property": ["Our DFT code, r²SCAN single point with density of states (10 atoms, 10×10×10 k-mesh, 18×18×18 k-mesh for the density of states): 64 s on 16 vCPUs (AMD EPYC)."]}}